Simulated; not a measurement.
{"subject": "Segregation of B as an interstitial to the coincidence interface of NiAl(110) with bcc Ta(110)", "series": ["Guests as interstitials at the coincidence interface of NiAl(110) with bcc Ta(110), in which the guest changes", "B as an interstitial at the interfaces of NiAl (CsCl type), in which the other material or the faces that meet changes"], "method": "Plane-wave PAW r²SCAN, at a cutoff of 480 eV, with no spin–orbit coupling, zero-point energy or entropy. The periodic cell has 132 sites and one guest for every 0.70 nm² of the interface, 8.6 Å from its images. Its size is fixed, and its second interface, whose atoms are held, is 16.5 Å away across the NiAl. The learned potential PET-MAD proposed forms at the interface from 66 starts. r²SCAN relaxed 3 of those forms, mostly the likeliest to be lowest. The perfect crystal, in a cell of 128 sites, was searched likewise. Throughout, the perfect crystal included, the guest is an added atom. It may prefer another sort of site, which isn't compared here. The interface has more symmetry than the whole cell, so some of the forms that were relaxed may be near copies. Only the lowest of any that match is listed. A guest beside a vacancy wasn't tried, and a large one may lie lower there. Nor was it tried on the sites of the Ta or inside that, where it may lie lower. Relaxations ran to 0.015 eV/Å, looser than the program's default, on 6 k-points with a Gaussian smearing of 0.25 eV. Each energy is a single point on 34 k-points, at a smearing of 0.15 eV, with a search for lower electronic states, extrapolated to no smearing. In those the program solves a few k-points and interpolates to the rest, which isn't its default, and the search's trials take a coarser mesh. The other cells' meshes are about as dense. The other methods are such single points on r²SCAN's lowest structures, scaled to their own volume of NiAl: PBEsol (360 eV, lengths × 0.9993) and RPBE (360 eV, lengths × 1.0186). Neighbours are an element's atoms up to 1.25 times as far as its nearest. A segregation energy is a form's energy less that of the guest's lowest form in the perfect crystal, so a negative one means that the interface binds it. Whether the guest would dissolve or precipitate isn't tested.", "known_errors": "In our tests on 6 cases at interfaces, twice the area moved the lowest segregation energy by 0.04 eV on average (8% of the mean size, and at most 0.11 eV), and the change in the work of separation by 0.07 eV on average (8% of the mean size, and at most 0.18 eV). Harder searches on other potentials found a form over 0.05 eV lower, in the bulk or at the interface, in none of 20 random cases, and on the faces in 4 of 20. None of those tests had a compound wire or SiO2. An added guest in a conducting compound has many forms. ", "lab_check": "Too few measurements could be compared to pass or fail our segregation energies at interfaces. Against the only one, a loosely measured enthalpy at Al's interface with Al₂O₃, r²SCAN bound the guest too weakly, by 57% of the measured size.", "clean_interface": {"method": "r²SCAN", "surface_cells_of_wire_and_partner": [2, 3], "angle_between_their_shortest_lattice_vectors_deg": 0.0, "wire_strain_percent": 0, "partner_principal_strains_percent": [0.1, 0.1], "wire_thickness_A": 16.5, "partner_thickness_A": 9.3, "wire_atoms_in_a_full_layer": 12, "wire_atoms_added_at_the_interface": 12, "wires_outer_layers": [{"atoms": 12, "spacing_from_the_partners_first_layer_A": 2.31}], "pairs_across_the_interface": {"Al-Ta": {"shortest_A": 2.77, "within_3.49_A": {"pairs_per_nm2": 25.9, "mean_A": 2.9}}, "Ni-Ta": {"shortest_A": 2.67, "within_3.53_A": {"pairs_per_nm2": 25.9, "mean_A": 2.96}}}, "work_of_separation_J_m2": 3.84, "parted_face": "The faces keep the interface's own arrangement or number of atoms, so they aren't both perfect.", "work_of_adhesion_against_a_perfect_face_J_m2": 3.85, "work_of_parting_one_layer_within_the_wire_J_m2": 3.53, "found_by": "learned potentials' searches over translations and the number of the wire's formula units, with the lowest forms relaxed in r²SCAN. The orientation and termination were chosen, and the interface was kept sharp."}, "in_the_perfect_crystal": [{"form": "interstitial", "r²SCAN": {"nearest_site_of_the_clean_cell_A": 1.43, "guest_to_neighbours_A": {"Ni": [1.79, 1.79], "Al": [2.13, 2.13, 2.13, 2.13]}, "guest_Voronoi_volume_A3": 8.1, "largest_move_of_the_host_A": 0.36, "guest_Bader_charge_e": -1.79}}], "at_the_interface": [{"form": "interstitial, on the plane", "r²SCAN": {"nearest_site_of_the_clean_cell_A": 1.77, "guest_to_neighbours_A": {"Ni": [2.02, 2.02], "Al": [2.28, 2.28], "Ta": [2.29, 2.29, 2.48, 2.48]}, "guest_Voronoi_volume_A3": 9.7, "largest_move_of_the_host_A": 0.27, "guest_Bader_charge_e": -1.78, "segregation_energy_eV": -4.14}}, {"form": "interstitial, on the plane", "r²SCAN": {"nearest_site_of_the_clean_cell_A": 1.67, "guest_to_neighbours_A": {"Al": [2.11, 2.15], "Ni": [2.16, 2.31], "Ta": [2.21, 2.26, 2.44, 2.5]}, "guest_Voronoi_volume_A3": 9.8, "largest_move_of_the_host_A": 0.79, "guest_Bader_charge_e": -2.07, "segregation_energy_eV": -2.91}}], "lowest_form": {"segregation_energy_eV": {"r²SCAN": -4.14, "PBEsol": -4.07, "RPBE": -3.71}, "agreement": "The methods agree on the sign. In r²SCAN, PBEsol and RPBE the interface binds the guest. They span 0.43 eV, or 10% of the largest."}, "cohesion": {"method": "The cell is parted between its two materials by 13 Å of vacuum, with a dipole correction, and relaxed. The change in the work of separation is the guest's energy on the faces less that in its lowest form at the interface (Rice and Wang's measure), so a positive one strengthens it and a negative one embrittles it. This is ideal brittle parting, with no plasticity, and it matters only as far as the guest gathers there. r²SCAN relaxed 3 of the potential's forms on the faces. The two materials stay joined at the cell's second interface.", "lab_check": "This sort missed its lab check, of the sign of a guest's effect on adhesion. With the guest in the lowest form that counted on either face, r²SCAN (in some cases r²SCAN+rVV10) had the right sign in 12 of 13 cases where it lowers a measured adhesion, and in 6 of 11 where it raises one (3 of 11 before we found values on oxides' faces unsound, and stopped counting them). With the guest kept on the wire's face those were 9 of 13 and 9 of 11. Most of the measurements are loose, and a bare face can be far more reactive than a real one.", "doubts": ["Some of these results are doubtful; see the notes after them."], "with_the_guest_on_the_face_of_the_wire": {"form": "added, 0.5 Å beyond the outermost plane of the face of NiAl", "r²SCAN": {"guest_to_neighbours_A": {"Ni": [1.84, 1.84], "Al": [2.15, 2.15, 2.49]}, "largest_move_of_the_host_A": 0.33, "guest_Bader_charge_e": -1.23, "change_in_work_function_eV": 0.01, "segregation_energy_eV": -2.31}, "change_in_work_of_separation_eV_per_guest": {"r²SCAN": 1.83, "PBEsol": 1.92, "RPBE": 1.73}, "at_this_coverage": {"r²SCAN": {"J_m2": 0.42, "percent_of_the_clean_work": 11.0}}, "agreement": "The methods agree on the sign. In r²SCAN, PBEsol and RPBE it raises the work of this parting, which isn't the easiest. They span 0.19 eV, or 10% of the largest."}, "with_the_guest_on_the_face_of_the_other_material": {"form": "added, 0.6 Å beyond the outermost plane of the face of Ta", "r²SCAN": {"guest_to_neighbours_A": {"Ta": [2.12, 2.12, 2.29, 2.29]}, "largest_move_of_the_host_A": 0.4, "guest_Bader_charge_e": -1.43, "change_in_work_function_eV": 0.1, "segregation_energy_eV": -3.17}, "change_in_work_of_separation_eV_per_guest": {"r²SCAN": 0.96, "PBEsol": 1.15, "RPBE": 0.78}, "at_this_coverage": {"r²SCAN": {"J_m2": 0.22, "percent_of_the_clean_work": 5.8}}, "agreement": "The methods agree on the sign. In r²SCAN, PBEsol and RPBE it raises the work of separation of the interface. They span 0.37 eV, or 32% of the largest."}, "notes_on_the_results": {"doubts": ["The clean NiAl parts more easily within itself, so this isn't where the joint would break, and its own atoms may also gain by staying on the other face."]}}, "structure": {"about": "The lowest form at the interface, relaxed in r²SCAN, in Å, from the guest outwards. The interface is normal to z.", "cell": [[8.591, 0.0, 0.0], [2.864, 8.099, 0.0], [1.908, 0.719, 25.813]], "atoms": "B 0.00 0.00 0.00; Ni 1.68 0.00 -1.11; Ni -1.69 -0.01 -1.11; Al -0.03 1.98 -1.12; Al 0.03 -1.99 -1.12; Ta 1.21 1.45 1.29; Ta -1.22 -1.44 1.30; Ta 1.66 -1.40 1.19; Ta -1.66 1.41 1.19; Al 0.00 -0.01 -3.08; Ta 0.02 0.00 3.62; Al 2.83 2.10 -1.13; Al -2.84 -2.11 -1.13; Al -2.96 2.09 -1.14; Al 2.96 -2.10 -1.14; Ni -1.45 1.99 -3.13; Ni 1.43 1.99 -3.14; Ni 1.44 -2.01 -3.13; Ni -1.43 -2.01 -3.14; Ta -0.01 4.06 1.18; Al 2.89 -0.01 -3.19; Al -2.89 -0.01 -3.18; Ni -1.40 3.98 -1.08; Ni 1.40 -4.00 -1.08; Ni -1.43 -4.06 -1.08; Ni -4.30 0.00 -1.10; Ta -4.09 -1.39 1.21; Ta 4.09 1.40 1.21; Ta -2.85 0.00 3.53; Ta 2.88 -0.01 3.54; Ta 0.91 -2.71 3.57; Ta -0.94 2.71 3.57; Ta 1.94 2.73 3.61; Ta -1.96 -2.72 3.62; Ta 2.87 4.05 1.18; Al -0.01 -4.04 -3.14; Ni 1.42 -0.02 -5.16; Ni -1.42 -0.01 -5.16; Al 0.00 2.01 -5.16; Al 0.00 -2.04 -5.16; Ni 4.28 2.02 -3.18; Ni -4.28 -2.04 -3.18; Al -2.86 -4.08 -3.14; Ta 1.00 1.36 5.86; Ta -0.98 -1.35 5.91; Al 2.85 2.01 -5.18; Al -2.86 2.01 -5.17; Al 2.86 -2.04 -5.18; Al -2.85 -2.04 -5.18; Ta -1.87 1.37 5.85; Ta 1.89 -1.35 5.89; Ta 4.80 2.71 3.56; Ta -4.82 -2.70 3.57; Ni 1.43 -4.06 -5.16; Ni -1.43 -4.06 -5.16; Ni -4.30 -0.02 -5.20; Ta 5.72 4.06 1.17; Ta -0.04 4.03 5.86; Ta 3.86 1.36 5.85; Ta -3.84 -1.35 5.89; Al 0.00 -0.02 -7.19; Ni -1.43 2.01 -7.19; Ni 1.42 2.00 -7.19; Ni 1.43 -2.04 -7.20; Ni -1.43 -2.04 -7.20; Ta 2.83 4.03 5.86; Al -5.73 -4.06 -3.14; Al 2.85 -0.02 -7.20; Al -2.86 -0.02 -7.20; Ni -4.29 -4.06 -5.16; Ta 0.32 0.06 8.19; Al 0.00 -4.07 -7.19; Ta -2.55 0.06 8.19; Ni 4.29 2.00 -7.19; Ni -4.30 -2.04 -7.20; Ta 0.62 -2.77 8.19; Ta -0.96 2.70 8.26; Al -2.86 -4.07 -7.19; Ta 3.18 0.06 8.19; Ta 1.91 2.70 8.26; Ta -2.24 -2.77 8.19; Ta 5.69 4.03 5.85; Ta 3.49 -2.77 8.19; Ni 1.43 -0.03 -9.21; Ni -1.43 -0.03 -9.21; Al 0.00 2.00 -9.22; Al 0.00 -2.05 -9.22; Al -2.86 2.00 -9.21; Al 2.86 2.00 -9.22; Al 2.86 -2.05 -9.22; Al -2.87 -2.05 -9.22; Ta 4.77 2.70 8.26; Al -5.73 -4.07 -7.19; Ni -4.30 -0.03 -9.21; Ni 1.43 -4.07 -9.21; Ni -1.43 -4.07 -9.22; Ni 0.48 -1.35 10.49; Al -1.00 0.71 10.55; Al 1.87 0.71 10.55; Ni -2.39 -1.35 10.49; Ni 0.47 2.71 10.52; Ni -4.30 -4.07 -9.21; Ni 3.34 -1.35 10.49; Ni -2.39 2.71 10.52; Al -0.92 -3.40 10.55; Al 0.00 -0.03 -11.24; Al 1.94 -3.40 10.55; Ni 3.34 2.71 10.52; Ni 1.43 2.00 -11.24; Ni -1.43 2.00 -11.24; Ni 1.43 -2.05 -11.25; Ni -1.43 -2.06 -11.24; Al 4.73 0.71 10.55; Al 2.86 -0.03 -11.24; Al -2.87 -0.03 -11.24; Al -3.78 -3.40 10.55; Al 0.00 -4.08 -11.24; Ni -4.30 2.00 -11.24; Ni -4.30 -2.05 -11.24; Al -2.86 -4.08 -11.24; Ni 0.46 0.66 12.55; Al -0.96 -1.34 12.54; Al 1.91 -1.34 12.53; Ni -2.40 0.66 12.55; Al -0.96 2.71 12.56; Al 1.91 2.71 12.56; Ni 0.48 -3.34 12.56; Ni 3.33 0.66 12.55; Al -3.82 -1.34 12.54; Ni -2.38 -3.34 12.55; Al -5.73 -4.08 -11.24; Ni 3.35 -3.34 12.55; Al 4.77 2.71 12.56"}, "run_times": ["relaxations with the learned potential PET-MAD, which propose the guest's sites, 4 runs (128 to 132 atoms): 123 to 360 s each on 16 vCPUs (AMD EPYC, Intel Xeon).", "r²SCAN relaxation, 21 runs (128 to 133 atoms): 86 to 3,495 s each on 8 vCPUs (AMD EPYC, Intel Xeon).", "r²SCAN single point, with a search for lower electronic states, in the DFT code, 2 runs (128 to 132 atoms): 30 to 75 s each on one H200.", "r²SCAN single point, with a search for lower electronic states, in the DFT code, 5 runs (129 to 133 atoms): 258 to 2,476 s each on 16 vCPUs (AMD EPYC, Intel Xeon).", "PBEsol stresses of the perfect crystal, for its lattice, in the DFT code (2 atoms): 5 s on 16 vCPUs (AMD EPYC).", "PBEsol single point, with a search for lower electronic states, in the DFT code, 3 runs (128 to 133 atoms): 56 to 514 s each on 16 vCPUs (AMD EPYC, Intel Xeon).", "RPBE stresses of the perfect crystal, for its lattice, in the DFT code (2 atoms): 7 s on 16 vCPUs (AMD EPYC).", "RPBE single point, with a search for lower electronic states, in the DFT code, 3 runs (128 to 133 atoms): 88 to 559 s each on 16 vCPUs (AMD EPYC, Intel Xeon).", "PBEsol single point, with a search for lower electronic states, in the DFT code, 2 runs (132 atoms): 21 to 26 s each on one H200.", "RPBE single point, with a search for lower electronic states, in the DFT code, 2 runs (132 atoms): 22 to 28 s each on one H200.", "r²SCAN single point, with a search for lower electronic states, in the DFT code, 3 runs (133 atoms): 74 to 136 s each on one H100.", "PBEsol single point, with a search for lower electronic states, in the DFT code, 3 runs (133 atoms): 31 to 43 s each on one H100.", "RPBE single point, with a search for lower electronic states, in the DFT code, 3 runs (133 atoms): 29 to 32 s each on one H100."]}